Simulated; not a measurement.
{"formula": "YAuSe2", "space_group": "P-42_1m", "property": "electric field gradients and quadrupole couplings", "method": {"name": "r²SCAN", "program": "dft", "known_error": "These runs use's own PAW data, which differ from the ground state's."}, "notes": ["The gradients are for atoms at rest. Vzz is the tensor's principal value of largest size. A coupling is the size of eQVzz/h, for the isotope's tabulated quadrupole moment Q (Stone, IAEA, INDC(NDS)-0833, 2021).", "Spin–orbit coupling is left out, which can move the gradients at and beside Au. In our tests it moved some heavy elements' by next to nothing, and Bi's in Bi₂Se₃ by over half."], "caution": "Some of these results are doubtful; see the notes after them.", "values": {"sites": {"Y": {"Vzz_1e21_V_per_m2": -3.01, "asymmetry": 0.62}, "Au": {"Vzz_1e21_V_per_m2": 9.87, "asymmetry": 0.0, "Vzz_axis": "along c", "isotope": "197Au", "quadrupole_coupling_size_MHz": 131, "highest_NQR_line_MHz": 65.3}, "Se": {"Vzz_1e21_V_per_m2": 17.5, "asymmetry": 0.86}}}, "structure": {"cell": {"a": 6.564, "c": 4.478}, "sites": [["Y", "2c", 0, 0.5, 0.1902], ["Au", "2a", 0, 0, 0], ["Se", "4e", 0.2003, 0.7003, 0.7112]], "relaxed_in": "r²SCAN", "starting_structure": "a calculated one from the Alexandria database"}, "ground_state": {"method": "r²SCAN", "program": "dft", "energy_above_hull_meV_per_atom": 93, "magnetic_order": "none"}, "notes_on_the_results": {"notes": ["By Löwdin's projections in the DFT code, Au's d orbitals hold 9.77 electrons, and dxy + dx²−y² − (dxz + dyz)/2 − dz² is −0.03, with z along the axis of Vzz. These counts move charge from anions to cations, so they compare only between sites with like neighbours, and to about 0.03 electron. A positive imbalance makes Vzz more positive, but uneven p orbitals, which aren't counted, often outweigh it.", "The gradient at Au is less sure than the known error says. Those of linear gold(I) were 11 to 38% too small, and those of square-planar gold(III) up to 1.9 mm/s off, most of all where the measured one is near zero.", "Where the asymmetry is near 1, Vzz's sign and axis say little.", "The remaining notes are on the crystal's structure and ground state.", "Another structure of this formula, one built by analogy with a form of YAgSe₂, in space group Pnma, lies 37 meV per atom below the crystal.", "At its size, the gap in r²SCAN is typically 20 to 40% too narrow, by our tests, and can be under half the real one."]}, "run_times": {"this_property": ["r²SCAN single point with electric field gradients (8 atoms, 192 k-points): 32 s on 4 vCPUs (Intel Xeon).", "r²SCAN single point (8 atoms, 192 k-points): 21 s on 4 vCPUs (AMD EPYC).", "Together these used 3.5 vCPU-minutes."]}}